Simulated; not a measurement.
{"formula": "K2PaV2O7", "space_group": "C2/m", "property": "a calculation that gave no result", "of": {"calculation": "a fit to the energies of spin orders", "settings": {"transition": "Curie"}}, "method": {"name": "a fit to the energies of spin orders, for the crystal as relaxed in r²SCAN+U (U = 1 eV on V)", "program": "The DFT code for the ground state"}, "notes": ["The remaining notes are on the crystal's structure and ground state.", "Few compounds of Pa have been made, so a missing competing phase is likelier than usual.", "r²SCAN+U can choose the wrong magnetic order, or give one to a crystal that really has none.", "A U can give moments to a compound with one d electron that really has none, as it does the metal SrVO₃, and VO₂, whose ions really pair.", "With a U, an order of the d orbitals can distort a crystal far more than it really does."], "caution": "The crystal's structure or ground state is in some doubt; see the notes after the results.", "structure": {"cell": {"a": 10.205, "b": 6.085, "c": 6.901, "beta": 107.22}, "sites": [["K", "4i", 0.2884, 0, 0.7265], ["Pa", "2a", 0, 0, 0], ["V", "4i", 0.3704, 0, 0.2587], ["O", "2d", 0, 0.5, 0.5], ["O", "4i", 0.1955, 0, 0.2669], ["O", "8j", 0.0941, 0.2513, 0.8687]], "relaxed_in": "r²SCAN+U (U = 1 eV on V)", "starting_structure": "a calculated one from the Alexandria database"}, "ground_state": {"method": "r²SCAN+U", "program": "dft", "energy_above_hull_meV_per_atom": 118, "magnetic_order": "ferromagnetic", "kind_of_order_is_decided_in_this_method": false}, "notes_on_the_results": {"notes": ["The calculation in r²SCAN+U (U = 1 eV on V) gave no ordering temperature. The couplings were to be fitted to the energies of collinear orders. 16 runs were made, in cells of up to 24 atoms, of which 5 are left out, for moments that changed their sizes or directions. The k-meshes have 48 to 100 points. That leaves too few to fix the couplings, so there are no values. Spins that turn over or change size with their order don't follow a Heisenberg model.", "The remaining notes are on the crystal's structure and ground state.", "The crystal's relaxation moved far from the starting structure.", "The crystal's relaxation began in space group R-3m with 12 atoms in the primitive cell, and didn't keep that symmetry.", "The magnetic order is undecided, since the lowest states are too close to rank with confidence."]}, "run_times": {"this_calculation": ["r²SCAN+U single point, 2 runs (12 atoms, 100 k-points, spin-polarised): 31 to 72 s each on 4 vCPUs (AMD EPYC).", "r²SCAN+U single point, 14 runs (24 atoms, spin-polarised): from 14 s (48 k-points) to 2.2 min (60 k-points) on 16 vCPUs, summing to 11 min.", "Together these used 3.0 vCPU-hours."]}}